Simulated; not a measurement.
{"formula": "NaCa2CeO4", "space_group": "I4/mmm", "property": "refractive index and optical absorption", "method": {"name": "r²SCAN+U by independent particles, moved to HSE06's gap, without excitons, local fields, phonons or spin–orbit coupling", "program": "dft", "known_error": "We have no test on magnets, and in our tests on 54 other crystals with direct gaps over 1.2 eV, it missed the refractive index measured below the gap by 3% on average."}, "notes": ["Spin–orbit coupling, which is left out, splits a partly filled f shell, and may change the gap and this spectrum markedly.", "The onsets share the error of HSE06's gap. We have no test on such magnets, and in our tests on 44 magnetic insulators of 3d metals HSE06 missed the measured gap by 0.7 eV on average.", "The remaining notes are on the crystal's structure and ground state.", "In our tests on UO₂, CeO₂ and CeF₃, the gap in r²SCAN+U was about 1 to 3 eV too narrow (against the measured gaps in Chen and Kaltsoyannis, J. Phys. Chem. C 126, 11426, 2022; Lukens et al., Chemical Science, 2023; and Itoh et al., Journal of Luminescence, 2009).", "r²SCAN+U can choose the wrong magnetic order, or give one to a crystal that really has none."], "caution": "Some of these results are doubtful; see the notes after them.", "structure": {"cell": {"a": 4.823, "c": 9.928}, "sites": [["Na", "2a", 0, 0, 0], ["Ca", "4d", 0, 0.5, 0.25], ["Ce", "2b", 0, 0, 0.5], ["O", "4c", 0, 0.5, 0], ["O", "4e", 0, 0, 0.2614]], "relaxed_in": "r²SCAN+U (U = 1 eV on Ce)", "starting_structure": "a calculated one from the Alexandria database"}, "values": {"refractive_index_at_long_wavelengths": 1.86, "electronic_permittivity": 3.44, "refractive_index_at_589_nm": 1.9, "refractive_index_at_589_nm_by_polarisation": {"across c": 1.89, "along c": 1.92}, "birefringence_at_long_wavelengths": 0.019, "birefringence_at_589_nm": 0.029, "abbe_number": null, "onset_of_direct_absorption_at_1_per_μm_eV": 2.58, "onset_above_band_gap_eV": 0.09, "onset_of_direct_absorption_at_10_per_μm_eV": 6.39, "direct_absorption_at_589_nm_per_μm": 0, "efficiency_of_an_ideal_solar_cell_0.5_μm_thick_by_direct_absorption_percent": 9.2}, "ground_state": {"method": "r²SCAN+U", "program": "dft", "energy_above_hull_meV_per_atom": 24, "magnetic_order": "antiferromagnetic", "kind_of_order_is_decided_in_this_method": false}, "notes_on_the_results": {"notes": ["Every transition is moved up by 1.44 eV, which makes the least direct gap 2.53 eV, as in HSE06. The band gap in HSE06 is 2.50 eV, and without phonons nothing is absorbed between the two.", "The transition across r²SCAN+U's least direct gap is weak: its Kane energy 2|p|²/m is 0.06 eV, as a mean over polarisations (0.08 across c and 0.00 along c). That is summed over the 2 transitions within about 0.03 eV of the lowest. No transition at that point up to 3.0 eV higher has a mean Kane energy of 1 eV.", "The polarisations' onsets lie close together: their spread, from where one reaches 1 per μm to where all do, is 0.01 eV.", "Up to 10 eV, the mean ε₂, smoothed by 0.1 eV, has peaks of 0.32 at 3.6 eV and 4.2 at 8.3 eV.", "The mean index rises by 0.0755 from 656 to 486 nm, for an Abbe number of 11.9, which doesn't count, since the crystal absorbs at or near those wavelengths.", "Sunlight (AM1.5G) offers 6.2 mA/cm² above the band gap of 2.50 eV, of which a film 500 nm thick on a mirror, with no reflection at its front, absorbs 4.6. With only the radiative loss of a perfect absorber with that gap, a film's efficiency would be 9.2%. That is as uncertain as the absorption near the edge.", "The shift exceeds the gap that it corrects, so the strength of the absorption near the edge is uncertain. Where that absorption is strong, the index is uncertain too, even at long wavelengths. In a magnet one shift for all transitions is crude, and those within an ion's own shell, which colour many such crystals, are missing. r²SCAN+U misplaces the f levels of Ce, so the transitions from or to them are unreliable.", "The order of its spins splits polarisations that the given structure makes alike, so the spread of the onsets is unsure, and the birefringence may owe something to that order.", "The remaining notes are on the crystal's structure and ground state.", "The magnetic order is undecided, since the lowest states are too close to rank with confidence.", "The gap depends on the order: in r²SCAN+U and on the same k-points, another state, with a net moment of 1.0 μB per formula unit, has a gap that is 0.10 eV narrower."]}, "run_times": {"this_property": ["HSE06 single point with band energies (16 atoms, 45 k-points, bands at 5 k-points, spin-polarised): 3.7 min on 16 vCPUs (Intel Xeon).", "r²SCAN+U single point with independent-particle optics, 2 runs (16 atoms, 216 k-points, spin-polarised): 41 s (1 k-point for the optics, 66 empty bands) and 13 min (94 empty bands, k·p interpolation between the k-points) on 16 vCPUs (Intel Xeon).", "Together these used 4.7 vCPU-hours."]}}